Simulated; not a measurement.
{"formula": "AcV3O9", "space_group": "C222_1", "property": "orbital make-up of the electronic states", "method": {"name": "r²SCAN, with Löwdin's projections of the states", "program": "our DFT code", "known_error": "In our tests on 61 crystals, our DFT code and VASP agreed within 0.05 eV on a centre and 1 point on a share nine times in ten, but another choice of orbitals often changes a share by 10 to 60% of itself, and typically moves a centre by 0.1 eV, or by 0.3 for an early metal's d and 0.7 for a metal's p."}, "notes": ["Our DFT code projects the states on free atoms' orbitals, made orthogonal by Löwdin's method, and our own script averages over energy, so counts and shares are approximate.", "A shell's centre is the mean energy of the middle 80% of its filled states, over all its element's atoms, and its marks are the means around their 10% and 90% points. Its count includes its share of the bonds, so a formally empty shell has one too.", "What a shell has below the lowest energy that is counted, as in the 2s bands of N, O and F, is left out, so its count can be short.", "Energies are from the valence-band top, and states are counted down to −12 eV. A shell may have gaps between its marks, so its centre is a mean and needn't be a level. Weight in a distant band can pull a mark far out, and the centre too.", "The shares of the highest filled and the lowest empty state are means over any states that are degenerate with them. Those within 0.3 eV can differ, since a flatter band nearby can outweigh that state.", "The rest of the states lies in shells that aren't named, such as most elements' outer s, or in no orbital, as between the atoms. Most metals' empty p shells aren't projected on, so their neighbours' counts and shares take in part of that weight.", "The d shell of Ac is wide enough to take in part of the neighbours' states, so its weight in the filled states can be too high.", "The f shell of Ac is empty in the free atom, so its count is mixed in from other states, and its weight in the filled states depends much on the projection.", "The values leave out spin–orbit coupling.", "The remaining notes are on the crystal's structure and ground state.", "In our tests on thirteen oxides of pentavalent V, the gap in r²SCAN was from 13% narrower than the measured one to 30% wider, and more often wider."], "structure": {"cell": {"a": 9.237, "b": 12.195, "c": 7.906}, "sites": [["Ac", "4a", 0.1199, 0, 0], ["V", "4a", 0.7514, 0, 0], ["V", "8c", 0.0123, 0.3226, 0.4635], ["O", "4b", 0, 0.3625, 0.25], ["O", "8c", 0.0023, 0.1888, 0.0181], ["O", "8c", 0.1403, 0.0205, 0.6667], ["O", "8c", 0.1411, 0.3888, 0.9441], ["O", "8c", 0.1667, 0.3698, 0.5395]], "relaxed_in": "r²SCAN", "starting_structure": "a calculated one from the Alexandria database"}, "values": {"filled_shells": {"Ac 6d": {"electrons_per_atom": 0.9, "centre_eV": -2.62, "lower_mark_eV": -3.7, "upper_mark_eV": -1.1}, "Ac 5f": {"electrons_per_atom": 0.4, "centre_eV": -1.96, "lower_mark_eV": -3.3, "upper_mark_eV": -0.7}, "V 3d": {"electrons_per_atom": 2.9, "centre_eV": -3.17, "lower_mark_eV": -4.2, "upper_mark_eV": -1.8}, "O 2p": {"electrons_per_atom": 4.7, "centre_eV": -2.11, "lower_mark_eV": -3.9, "upper_mark_eV": -0.5}}, "shares_within_0.3_eV_of_the_valence_band_top_percent": {"O 2p": 97, "V 3d": 1, "the rest": 1}, "shares_within_0.3_eV_of_the_conduction_band_bottom_percent": {"V 3d": 74, "O 2p": 20, "Ac 6d": 2, "Ac 5f": 1, "the rest": 4}, "shares_of_the_highest_filled_state_percent": {"O 2p": 98, "V 3d": 1, "the rest": 1}, "shares_of_the_lowest_empty_state_percent": {"V 3d": 75, "O 2p": 16, "Ac 6d": 7, "the rest": 2}}, "ground_state": {"method": "r²SCAN", "program": "our DFT code", "energy_above_hull_meV_per_atom": 14, "magnetic_order": "none"}, "run_times": {"this_property": ["Our DFT code, r²SCAN single point with density of states (26 atoms, 4×4×4 k-mesh, 448-point k-mesh for the density of states): 1.8 min on 16 vCPUs (Intel Xeon)."]}}